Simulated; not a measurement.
{"formula": "Mg2Mo3O8", "space_group": "P6_3mc", "property": "band gap", "method": {"name": "HSE06, without phonons or spin–orbit coupling, but for the values that name the coupling", "program": "dft", "known_error": "In our tests on 25 oxides of early transition metals to which it gave 2 to 4 eV, HSE06 missed the measured gap, mostly an edge of absorption, by 0.4 eV on average, and was usually too wide."}, "notes": ["The remaining notes are on the crystal's structure and ground state.", "A U works against bonds between atoms of Mo or W, and favours moments in their place: in our tests with r²SCAN, it removed the pairs of MoO₂'s measured structure, and took the real La₂Mo₂O₇ from 9 to 67 meV per atom above the hull. This crystal has such bonds, so its energy above the hull is probably too high."], "values": {"band_gap_eV": 2.98, "gap_type": "direct", "valence_top_at": "M", "conduction_bottom_at": "M", "least_direct_gap_eV": 2.98, "band_gap_with_spin_orbit_eV": 2.97}, "structure": {"cell": {"a": 5.764, "c": 9.909}, "sites": [["Mg", "2b", "1/3", "2/3", 0], ["Mg", "2b", "1/3", "2/3", 0.4347], ["Mo", "6c", 0.1456, 0.8544, 0.6964], ["O", "2a", 0, 0, 0.0532], ["O", "2b", "1/3", "2/3", 0.8021], ["O", "6c", 0.1678, 0.8322, 0.3129], ["O", "6c", 0.4873, 0.5127, 0.5801]], "relaxed_in": "r²SCAN+U (U = 2.7 eV on Mo)", "starting_structure": "a measured one from the Crystallography Open Database"}, "ground_state": {"method": "r²SCAN+U", "program": "dft", "energy_above_hull_meV_per_atom": 68, "band_gap_eV": 2.5, "magnetic_order": "none"}, "notes_on_the_results": {"notes": ["The gap with spin–orbit coupling is HSE06's, less the 0.01 eV that the coupling takes from the gap in r²SCAN on this structure."]}, "run_times": {"this_property": ["HSE06 single point with band energies (26 atoms, 48 k-points, bands at 1 k-point): 38 s on 16 vCPUs (AMD EPYC).", "r²SCAN single point, 2 runs (26 atoms): 8 s (48 k-points) and 28 s (196 k-points) on 4 vCPUs (AMD EPYC).", "r²SCAN single point with band energies (26 atoms, 48 k-points, bands at 49 k-points): 27 s on 16 vCPUs (Intel Xeon).", "r²SCAN single point with band energies (26 atoms, 48 k-points, bands at 18 k-points): 21 s on 4 vCPUs (AMD EPYC).", "r²SCAN+SOC single point with band energies (26 atoms, 48 k-points, with a search for the band edges): 3.4 min on 16 vCPUs (AMD EPYC).", "Together these used 75 vCPU-minutes.", "Of these, the runs added for a hybrid functional used 10 vCPU-minutes.", "Of these, the runs added for a study of the band edges with spin–orbit coupling used 65 vCPU-minutes."]}}